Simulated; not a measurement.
{"formula": "CrBO3", "space_group": "R-3c", "property": "relaxed structure and formation energy", "method": {"name": "r²SCAN+U (U = 1 eV on Cr)", "program": "dft", "known_error": "On oxides and halides with a U in our tests, it missed measured formation enthalpies by 0.03 eV per atom and volumes by 1% on average. Its competing phases and elements may have used any of our builds. Put on one zero, their energies agreed within 0.13 meV per atom in nine of ten, but about one magnetic run in fifty ended in another state."}, "notes": ["A learned potential took the relaxation's first steps, and DFT finished it. No distortion of lower symmetry was looked for, except any that an order of spins or orbitals brings, so the crystal may be unstable against one.", "The hull is built from a list of measured and predicted phases of these elements, in the same method. Most of those were relaxed by a learned potential and then loosely by DFT, which in a few left the potential's cell as it was.", "The energies of the metals with a U, and of O₂, F₂ and Cl₂, each have a shift that is fitted to measured formation enthalpies.", "The formation energy is relative to Cr's fitted energy, α-rhombohedral B and O₂'s fitted energy.", "Our list of phases has no other structure of this formula, so none was compared.", "In our tests on oxides, the gap in r²SCAN with a U missed measured ones by 0.5 eV on average, and was about as often too wide as too narrow.", "r²SCAN+U can choose the wrong magnetic order, or give one to a crystal that really has none."], "caution": "Some of these results are doubtful; see the notes after them.", "structure": {"cell": {"a": 4.585, "c": 14.305}, "sites": [["Cr", "6b", 0, 0, 0], ["B", "6a", 0, 0, 0.25], ["O", "18e", 0.3, 0, 0.25]], "relaxed_in": "r²SCAN+U (U = 1 eV on Cr)", "before_relaxation": {"source": "a measured one from the Crystallography Open Database", "space_group": "R-3c", "cell": {"a": 4.573, "c": 14.23}, "sites": [["Cr", "6b", 0, 0, 0], ["B", "6a", 0, 0, 0.25], ["O", "18e", 0.3, 0, 0.25]]}}, "values": {"formation_energy_eV_per_atom": -2.55, "energy_above_hull_meV_per_atom": 0, "band_gap_eV": 2.71, "gap_is_direct": false, "least_direct_gap_eV": 2.77, "density_g_per_cm3": 4.24, "volume_Å3_per_atom": 8.68, "magnetic_order": "ferromagnetic", "kind_of_order_is_decided_in_this_method": false, "net_moment_μB_per_formula_unit": 3.0, "dimensions_of_bonding": 3, "is_polar": false, "nearest_neighbours_Å": {"B–O": 1.38, "Cr–O": 2.0}, "neighbours": {"Cr": "6 O at 2.00 Å [CrO₆ octahedron]", "B": "3 O at 1.38 Å", "O": "1 B at 1.38 Å and 2 Cr at 2.00 Å"}, "shortest_distances_of_other_pairs_Å": {"Cr–Cr": 3.56}, "lowest_mixture_of_other_formulas": [{"formula": "Cr3BO6", "space_group": "Pnma", "share_of_atoms": 0.667, "formation_energy_eV_per_atom": -2.441, "structure_is_from": "the Materials Project"}, {"formula": "B2O3", "space_group": "P3_121", "share_of_atoms": 0.333, "formation_energy_eV_per_atom": -2.632, "structure_is_from": "the Materials Project"}], "energy_above_that_mixture_meV_per_atom": -46}, "measured": ["Measured at an unlisted temperature: a = 4.573 Å and c = 14.230 Å (Acta Crystallographica, 1964; COD 2310093). The relaxed volume is 1.1% larger. In the measured cell, the relaxed fractional coordinates put every atom within 0.01 Å of its measured place.", "The measured magnetic order is antiferromagnetic, at low temperature (quoted by Kuzmin et al., Materials, 2023).", "The measured Néel temperature is 15 K (quoted by Kuzmin et al., Materials, 2023).", "The measured mean linear thermal expansion is 6 × 10⁻⁶/K, a mean over that range, from 295 to 903 K, by x-ray diffraction, on a powder (Biryukov et al., Journal of Materials Chemistry C, 2026).", "A real order can be non-collinear, or repeat over a longer distance than any of the few arrangements that are calculated.", "Measured: volume 8.59 Å³/atom (diffraction)."], "notes_on_the_results": {"notes": ["Another state ties with parallel spins, which are shown by convention.", "Through its 6 O, Cr shares corners with 6 Cr (Cr–O–Cr 126°) and 6 B. Through its 3 O, B shares corners with 6 Cr.", "The relaxed crystal is itself among the listed phases, one from the Materials Project, and the Materials Project or the COD lists a sample in its space group.", "The magnetic order is undecided, since the lowest states are too close to rank with confidence.", "The gap depends on the order: in r²SCAN+U and on the same k-points, another state, with opposed spins and no net moment, has a gap that is 0.26 eV wider.", "Occupations of the d shells' natural orbitals, out of 1 for each spin, with U = 1 eV on Cr: Cr, majority 0.98 × 3, 0.30 × 2 and minority 0.22 × 2, 0.08, 0.06 × 2.", "The band gap is indirect, from a point near k = (0.23, 0.39, 1) to the zone-boundary point k = (0, 0.5, 1). Both edges of the gap belong to the majority spin. The least direct gap within one spin lies at the zone-boundary point k = (0, 0.5, 1). Here k is in the reciprocal axes of the conventional cell."]}, "run_times": {"relaxation_and_ground_state": ["r²SCAN+U single point, 10 runs: from 5 s (10 atoms, 100 k-points, light settings) to 14 s (20 atoms, 64 k-points, spin-polarised, light settings) on 4 vCPUs (AMD EPYC), summing to 81 s.", "r²SCAN+U single point, 2 runs (spin-polarised): 7 s (40 atoms, 32 k-points, light settings) and 15 s (20 atoms, 224 k-points) on 16 vCPUs (AMD EPYC).", "r²SCAN+U relaxation (10 atoms, 100 k-points, spin-polarised, 6 steps): 8 s on 4 vCPUs (AMD EPYC).", "r²SCAN+U relaxation (20 atoms, 224 k-points, spin-polarised, 5 steps): 18 s on 16 vCPUs (AMD EPYC).", "r²SCAN+U single point with band energies (10 atoms, 448 k-points, bands at 91 k-points, spin-polarised): 5 s on 16 vCPUs (AMD EPYC).", "r²SCAN+U single point with band energies, 2 runs (10 atoms, 448 k-points, spin-polarised): 12 s (bands at 19 k-points) and 13 s (bands at 29 k-points) on 4 vCPUs (AMD EPYC).", "Together these used 20 vCPU-minutes."]}}